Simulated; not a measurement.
{"formula": "AgInTe2", "space_group": "I-42d", "property": "a calculation that gave no result", "of": "the paramagnet's gap, local moments and mass enhancement, from its d electrons' repulsion", "method": {"name": "DFT+DMFT, starting from the crystal as relaxed in r²SCAN+rVV10", "program": "Quantum ESPRESSO 7.5", "settings": {"double_counting": "fixed", "bands": "pbesol", "kelvin": 600, "anion_u": true}, "in_general": "Dynamical mean-field theory solves open d shells' density–density repulsion by quantum Monte Carlo, without magnetic order, spin–orbit coupling or correlations between atoms. It starts from DFT, with a fixed U lowering anions' p levels. U is from linear response (±0.5 eV), and J 70% of the atom's. Gaps are mostly within 1 eV of measurement (Fe₂O₃'s is nearly doubled), γ within about threefold. Some Mott insulators stay metallic. This calculation starts from PBEsol's bands. In our tests its gaps on r²SCAN's and PBEsol's bands differed by up to about 0.8 eV, either way. On r²SCAN's its γ was lower in 9 of 10 metals, typically by 15%, and so further below measurement in 8. On r²SCAN's bands over a third of the high-spin oxides of Mn, Fe and Co didn't settle, and so got no values. On PBEsol's, the fluoride MnF₂'s gap is 2 to 4 eV too narrow. Quantum ESPRESSO gives the bands and U. TRIQS gives the orbitals and lattice sums, and w2dynamics the Monte Carlo, which TRIQS repeats. Our own scripts run the loop, fit the self-energy, and derive gaps, masses and γ."}, "notes": ["Its times may leave out other runs that it had begun."], "structure": {"cell": {"a": 6.481, "c": 12.74}, "sites": [["Ag", "4a", 0, 0, 0], ["In", "4b", 0, 0, 0.5], ["Te", "8d", 0.2459, 0.25, 0.125]], "relaxed_in": "r²SCAN+rVV10", "starting_structure": "a measured one from the Crystallography Open Database"}, "notes_on_the_results": {"notes": ["In PBEsol without spin, the d shell of Ag has under 0.25 states in the nearest 1.5 eV of the filled bands or of the empty ones. That is this method's cut-off, so it finds no open shell to correlate."]}, "run_times": {"this_calculation": ["Quantum ESPRESSO, PBEsol ground state with its orbital projections (8 atoms): 17 s on 16 vCPUs (AMD EPYC)."]}}